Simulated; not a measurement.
{"formula": "RbCu2F7", "space_group": "C2/c", "property": "relaxed structure and formation energy", "method": {"name": "r²SCAN", "program": "dft", "known_error": "On oxides and halides in our tests, it missed measured formation enthalpies by 0.07 eV per atom and volumes by 1% on average. Its competing phases and elements may have used any of our builds. Put on one zero, their energies agreed within 0.13 meV per atom in nine of ten, but about one magnetic run in fifty ended in another state."}, "notes": ["The hull is built from a list of measured and predicted phases of these elements, in the same method. Most of those were relaxed by a learned potential and then loosely by DFT, which in a few left the potential's cell as it was.", "In our tests the cohesive energies of 22 transition metals missed by 0.4 eV per atom on average, and a compound carries its elements' errors in proportion.", "A label such as F1 counts that element's sites, in the structure's order.", "The formation energy is relative to bcc Rb, fcc Cu and F₂ molecules.", "Our list of phases has no other structure of this formula, so none was compared.", "In our tests on oxides and fluorides of Cu or Ag that is beyond divalent, the gap in r²SCAN was typically 45 to 65% narrower than HSE06's, which may itself be too wide."], "values": {"formation_energy_eV_per_atom": -1.917, "energy_above_hull_meV_per_atom": 70, "cohesive_energy_eV_per_atom": 3.39, "band_gap_eV": 1.02, "gap_is_direct": false, "least_direct_gap_eV": 1.06, "density_g_per_cm3": 4.05, "volume_Å3_per_atom": 14.15, "magnetic_order": "none", "dimensions_of_bonding": 3, "is_polar": false, "nearest_neighbours_Å": {"Cu–F": 1.74, "Rb–F": 2.84}, "neighbours": {"Rb": "12 F at 2.84 to 3.36 Å [2 more F at 3.73 Å]", "Cu": "6 F (4 at 1.74 to 1.84 and 2 at 2.33 to 2.42 Å) [CuF₆ octahedron, uneven bonds, angles 79 to 101°]", "F1": "2 Cu at 1.84 Å (132° apart) and 2 Rb at 3.36 Å", "F2": "1 Cu at 1.74 Å and 2 Rb at 2.84 and 2.91 Å", "F3": "2 Cu at 1.75 and 2.33 Å (134° apart) and 1 Rb at 3.10 Å", "F4": "2 Cu at 1.77 and 2.42 Å (101° apart) and 2 Rb at 2.90 and 3.01 Å"}, "shortest_distances_of_other_pairs_Å": {"Cu–Cu": 3.26, "Rb–Cu": 3.81}, "lowest_mixture_of_other_formulas": [{"formula": "RbCuF4", "space_group": "P-62m", "share_of_atoms": 0.6, "formation_energy_eV_per_atom": -2.205, "structure_is_from": "our own calculations"}, {"formula": "CuF3", "space_group": "R-3c", "share_of_atoms": 0.4, "formation_energy_eV_per_atom": -1.662, "structure_is_from": "our own calculations"}], "energy_above_that_mixture_meV_per_atom": 70}, "structure": {"cell": {"a": 10.437, "b": 9.988, "c": 6.211, "beta": 119.05}, "sites": [["Rb", "4e", 0, 0.1913, 0.25], ["Cu", "8f", 0.1826, 0.3933, 0.867], ["F", "4e", 0, 0.6815, 0.25], ["F", "8f", 0.1413, 0.0437, 0.0188], ["F", "8f", 0.1307, 0.4673, 0.4775], ["F", "8f", 0.2346, 0.2462, 0.7705]], "relaxed_in": "r²SCAN", "before_relaxation": {"source": "a guess, made by putting other elements into a known structure and scaling its cell", "space_group": "C2/c", "cell": {"a": 10.6, "b": 10.002, "c": 6.862, "beta": 125.03}, "sites": [["Rb", "4e", 0, 0.1938, 0.25], ["Cu", "8f", 0.1873, 0.399, 0.8548], ["F", "4e", 0, 0.6835, 0.25], ["F", "8f", 0.1309, 0.0322, 0.0462], ["F", "8f", 0.1401, 0.4535, 0.4496], ["F", "8f", 0.2353, 0.2494, 0.7639]]}}, "notes_on_the_results": {"notes": ["DFT reaches this structure both by itself and after a learned potential has taken the relaxation's first steps. No distortion of lower symmetry was looked for, except any that an order of spins or orbitals brings, so the crystal may be unstable against one.", "Through its 6 F, Cu shares an edge with 1 Cu, and corners with 3 Cu (Cu–F–Cu 132 to 134°). That count leaves out Rb.", "No lower state came from starting with parallel or opposed spins.", "The band gap is indirect, from Γ to a point near k = (0.51, 0, 0.04). The least direct gap lies at a point near k = (0.43, 0, −0.03). Here k is in the reciprocal axes of the conventional cell."]}, "run_times": {"relaxation_and_ground_state": ["The learned potential PET-MAD, first guess at the structure, which DFT may not use (20 atoms): 14 s on 4 vCPUs (Intel Xeon).", "r²SCAN single point, 4 runs (20 atoms): from 8 s (24 k-points, light settings) to 35 s (24 k-points, spin-polarised, light settings) on 4 vCPUs (Intel Xeon), summing to 94 s.", "r²SCAN single point (20 atoms, 150 k-points): 13 s on 16 vCPUs (Intel Xeon).", "r²SCAN relaxation, 3 runs (20 atoms): from 6 s (24 k-points, 2 steps) to 11 s (24 k-points, 8 steps) on 16 vCPUs (Intel Xeon), summing to 28 s.", "r²SCAN single point with band energies (20 atoms, 36 k-points, bands at 88 k-points): 18 s on 16 vCPUs (Intel Xeon).", "r²SCAN single point with band energies, 2 runs (20 atoms, 36 k-points): 17 s (bands at 16 k-points) and 19 s (bands at 17 k-points) on 4 vCPUs (Intel Xeon).", "Together these used 25 vCPU-minutes."]}}